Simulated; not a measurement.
{"formula": "ErCu4Au", "space_group": "F-43m", "property": "surface energy and work function", "of": {"face": "(1 0 0)", "terminations": ["Er, with 2 Cu at 0.87 Å beneath it as cut", "2 Cu, with Au at 0.88 Å beneath it as cut"]}, "method": {"name": "r²SCAN on a slab", "program": "our DFT code", "known_error": "In our r²SCAN tests, work functions were 0.2 eV too low on average and up to 0.7 (37 faces of 16 crystals), and five elements' mean surface energies within 21% of measurement; compounds' are untested."}, "notes": ["The surface stress is rough: in our test on one face of a metal, it went from 0.8 to 1.9 N/m with the mesh and the thickness.", "The cut breaks 24.3 Er–Cu (2.91 Å), 16.2 Cu–Au (2.91 Å), 16.2 Cu–Cu (2.47 Å) and 8.1 Er–Au (3.04 Å) bonds per nm², for the two new faces together.", "The slab's two sides differ, so its energy and stress are their means, and any pair of numbers is in the order of the terminations.", "The slab is bare and stoichiometric. A learned potential (PET-OMat) chose its cut and starting positions, from which r²SCAN relaxed it, with its middle held. A reconstruction may have been missed, and no other thickness was tried.", "The values leave out spin–orbit coupling.", "The remaining notes are on the crystal's structure and ground state.", "Er is calculated as trivalent, with its 4f electrons held in the core, so their moment and levels are left out. Its PAW file is pslibrary's, regenerated with an added f projector that was set by agreement with VASP.", "The ground state's values with spin–orbit coupling are our DFT code's without it, plus the changes that VASP finds in r²SCAN, since our DFT code can't add it with our PAW files that hold 4f electrons in the core."], "structure": {"cell": {"a": 7.022}, "sites": [["Er", "4a", 0, 0, 0], ["Cu", "16e", 0.6243, 0.6243, 0.6243], ["Au", "4c", 0.25, 0.25, 0.25]], "relaxed_in": "r²SCAN", "starting_structure": "a calculated one from the Materials Project", "slab": {"atoms": 24, "thickness_A": 14.0, "surface_cell": {"a": 4.97, "b": 4.97, "gamma": 90.0}}}, "values": {"mean_surface_energy_J_per_m2": 1.68, "work_function_eV": [2.86, 4.21], "mean_tensile_surface_stress_averaged_over_directions_N_per_m": 1.6, "outer_atoms_move_out_from_slab_middle_A": [{"Er": -0.16}, {"Cu": -0.13}]}, "ground_state": {"method": "r²SCAN", "program": "our DFT code", "energy_above_hull_meV_per_atom": 0, "magnetic_order_without_4f_moments": "none"}, "notes_on_the_results": {"notes": ["Another cut of this face gives 1.62 J/m², as the mean of its two sides.", "Another cut of this face gives 1.59 J/m²."]}, "run_times": {"this_property": ["The learned potential PET-OMat, first guess at the structure, which DFT may not use (6 atoms): 10 s on 4 vCPUs (AMD EPYC).", "The learned potential PET-OMat, screening and relaxations of candidate slabs, 3 runs (at most 112 atoms): from 54 s (1 face) to 2.7 min (7 faces) on 16 vCPUs (AMD EPYC), summing to 4.6 min.", "Our DFT code, r²SCAN relaxation in a fixed cell, 7 runs (cell with vacuum): from 25 s (24 atoms, 64 k-points, 4 steps) to 1.7 min (48 atoms, 32 k-points, 4 steps) on 16 vCPUs (AMD EPYC), summing to 7.0 min.", "Our DFT code, r²SCAN single point, 9 runs: from 25 s (24 atoms, 121 k-points, cell with vacuum) to 1.7 min (30 atoms, 88 k-points, cell with vacuum) on 16 vCPUs, summing to 9.3 min.", "Our DFT code, r²SCAN single point, 3 runs (6 atoms): from 89 s (1,936 k-points) to 5.0 min (2,376 k-points) on 4 vCPUs (AMD EPYC), summing to 9.1 min.", "Together these used 6.2 vCPU-hours.", "These runs were for 7 cuts of its faces together."]}}